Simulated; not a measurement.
{"formula": "ScRh3Ga2", "space_group": "Cmmm", "property": "Bader charges", "method": {"name": "r²SCAN, with Bader's analysis of the density", "program": "our DFT code", "known_error": "In our tests on over 100 crystals, our DFT code's and VASP's mean charges of an element differed by 0.01 e in the median, and by about 0.3 e at most, in perchlorates, where our DFT code's match a calculation with all the electrons."}, "notes": ["Sites are numbered by element in the order of the structure's list, and are given only where an element's atoms differ by 0.05 e or more.", "A Bader charge is not an oxidation state: in a salt it's usually smaller, and in an alloy it also counts how the atoms share the space.", "Our own script averages the atoms' charges, and gives any maximum of the density on a bond between two like atoms of a non-metal or metalloid to those atoms.", "Electrons between the atoms, as in an electride, count as an atom's unless the density has a maximum there."], "caution": "The crystal's structure or ground state is in some doubt; see the notes after the results.", "structure": {"cell": {"a": 4.26, "b": 12.729, "c": 3.183}, "sites": [["Sc", "2a", 0, 0, 0], ["Rh", "2c", 0.5, 0, 0.5], ["Rh", "4j", 0, 0.1726, 0.5], ["Ga", "4i", 0, 0.336, 0]], "relaxed_in": "r²SCAN", "starting_structure": "a calculated one from the Alexandria database"}, "values": {"mean_charges_e": {"Sc": 1.57, "Rh": -0.85, "Ga": 0.49}, "charges_of_unlike_sites_e": {"Rh1": -0.97, "Rh2": -0.79}, "mean_basin_volumes_Å3": {"Sc": 9.2, "Rh": 17.7, "Ga": 11.9}}, "ground_state": {"method": "r²SCAN", "program": "our DFT code", "energy_above_hull_meV_per_atom": 30, "magnetic_order": "none"}, "notes_on_the_results": {"notes": ["The remaining notes are on the crystal's structure and ground state.", "Another structure of this formula, one built by analogy with a form of ScRh₃In₂, in space group P-3m1, lies 27 meV per atom below the crystal."]}, "run_times": {"this_property": ["Our DFT code, r²SCAN single point with Bader charges (6 atoms, 960 k-points): 25 s on 4 vCPUs (AMD EPYC)."]}}